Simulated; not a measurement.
{"formula": "MoS2", "space_group": "P6_3/mmc", "property": "point defect", "of": {"defect": "interstitial Ta"}, "method": {"name": "DD-RSH-CAM supercell at one k-point, with the atoms relaxed from where r²SCAN+rVV10 left them after a search in PBEsol, and corrected for its size", "program": "VASP 6.6.1, with our DFT code for the band gap and the permittivities, and pydefect 0.10.1 for the correction", "known_error": "Only four levels of V to Ni in semiconductors were checked, which were 0.5 eV from measured ones on average and up to 1.2; those tests had no relaxation in the hybrid and no 4d or 5d guest. This method failed a later check on impurities of many sorts, though it would have passed without the cases in Ge. It missed 6 of 24 measured levels, and we allowed at most a fifth. With each missed one put at a band edge, it was off by 19% of the gap on average, and a guess of mid-gap by 28%. That leaves out 82 more, which it hadn't settled or hadn't been run for. Of the 17 in hosts other than Ge it missed 3, and was off by 14%, against that guess's 25%."}, "notes": ["Charges from +5 to −3 were calculated, in a supercell of 54 atoms whose images lie 9.5 Å apart. There, at one mean-value k-point, away from Γ, VASP relaxed 36 defect structures with PBEsol, and then, with r²SCAN+rVV10, the best at each charge that the defect held. A relaxation stops, often at its first step in the second functional, once it is predicted to gain under 4 meV more in the first or 8 meV in the second, and that gain is counted. One that runs out of steps may have up to 50 meV left. The size correction (after Kumagai and Oba) uses a static permittivity of 5.8 to 14.8 by axis.", "Each charge's spin was chosen at a k-point that splits degenerate levels, and in PBEsol unless another came close there, so a higher one may be the true one. Only its likeliest places were calculated, so a lower one may have been missed. Only the nearest neighbours are listed, so longer bonds may be left out.", "Spin–orbit coupling is left out, though it is strong in the 5d shell of Ta, so any level or spin that involves that shell is less sure."], "caution": "The crystal's structure or ground state is in some doubt; see the notes after the results.", "values": {"stable_charges": null, "transition_levels": null}, "structure": {"cell": {"a": 3.173, "c": 12.435}, "sites": [["Mo", "2c", "1/3", "2/3", 0.25], ["S", "4f", "1/3", "2/3", 0.6249]], "relaxed_in": "r²SCAN+rVV10", "starting_structure": "a measured one from the Crystallography Open Database"}, "ground_state": {"method": "r²SCAN+rVV10", "program": "our DFT code", "energy_above_hull_meV_per_atom": 0, "magnetic_order": "none"}, "notes_on_the_results": {"notes": ["The defect's levels aren't settled, since at a charge of −1 and −3 the whole cell rearranged. Started from the same rearrangement, the perfect supercell gains nothing that matters in PBEsol, so the rearrangement is the defect's own, and reaches too far for this cell. The study goes on without counting those runs of the defect, so none of the numbers below is settled.", "VASP then relaxed the perfect cell and ten of the defect's structures in DD-RSH-CAM, on the same lattice but without dispersion forces. The perfect cell's atoms moved by up to 0.02 Å, which gained 0.23 eV, and the defect's structures were given the same moves beforehand. The valence-band top is the perfect cell's highest level, moved by r²SCAN's step from its k-point to the true top. The gap of 1.47 eV is DD-RSH-CAM's by our DFT code on r²SCAN's structure, less the 0.01 eV by which relaxing narrowed it at the cell's k-point. DD-RSH-CAM's share of exact exchange falls from 100% at short range to 8% at long range, which is the inverse of the crystal's electronic permittivity, and is half way between at 0.3 Å. Where a band edge is made of d levels whose shell isn't full, DD-RSH-CAM's gap can be far too wide: by 1 to 3 eV in the monoxides from MnO to NiO (Liu et al., 2020, J. Phys.: Condens. Matter 32, 015502). In our tests it is 0.7 eV too wide in TiO₂, whose shell is empty, and in LiCoO₂, whose cobalt has no moment, it is 6.5 eV where HSE06 gives 4.2.", "As the Fermi level rises through the gap, the defect's charge goes from +3 to +2, then −2, then −3. (+3/+2) lies 0.43 eV above the valence-band top and 1.04 eV below the conduction-band bottom. (+2/−2) lies 1.25 eV above the valence-band top and 0.22 eV below the conduction-band bottom. It takes more than one electron at once (negative U), and there the charge +1 lies 0.20 eV higher, 0 lies 0.03 eV higher and −1 lies 0.50 eV higher. (−2/−3) lies 1.42 eV above the valence-band top and 0.05 eV below the conduction-band bottom.", "Counting from the valence-band top, the study from r²SCAN+rVV10's energies, in HSE06's gap of 1.5 eV, has (+4/+3) at 0.08 eV; (+3/+2) at 0.55 eV; (+2/0) at 1.13 eV. That puts (+4/+3) 1.40 eV, (+3/+2) 0.92 eV and (+2/0) 0.34 eV below HSE06's conduction-band bottom.", "At a charge of +3, with two unpaired electrons and 63% of the atoms' spin on one Ta, it has 6 S at 2.45 to 2.48 Å. At a charge of +2, with three unpaired electrons and 61% of the atoms' spin on one Ta, it has 6 S at 2.48 Å. At a charge of −2, with one unpaired electron and 43% of the atoms' spin on one Mo, it has 4 S at 2.24 to 2.66 Å. At a charge of −3, it has 4 S at 2.25 to 2.65 Å.", "The defect's own relaxation in DD-RSH-CAM gained 0.02 eV at +5, 0.02 eV at +4, 0.01 eV at +3, 0.01 eV at +2, 0.03 eV at +1, 0.03 eV at 0, 0.03 eV at −1, 0.06 eV at −2 and 0.05 eV at −3. At a charge of −3 a carrier has a wide orbital, which in so small a cell gains up to 0.16 eV too much by exchange with itself, so it may be bound that much less.", "At a charge of +3 the defect can capture an electron from the conduction-band bottom, which frees 1.04 eV. Its luminescence isn't settled, since its levels aren't, so these numbers are only for information. The atoms then move, by 3.0 amu^½ Å in mass-weighted distance, and give 0.15 eV to phonons, so the emission peaks at 0.89 eV. By the forces that set off that motion, the phonons' mean energy is 21 meV, and so the Huang–Rhys factor is 6.9. That makes the band 0.13 eV wide at half its height in the cold, and 0.21 eV at 300 K. The two states' parabolas cross 1.3 eV up, which is the classical barrier to capture without light. Any error in DD-RSH-CAM's gap passes into these energies.", "At a charge of −1 and −3 at least one starting structure didn't settle, or rearranged the whole cell, and is left out. Where Ta has a partly filled d or f shell, its levels are less sure, since its starting structures and spins come from semilocal functionals, and a hybrid too can misplace such a shell. That near the conduction-band bottom, and at so high a charge, (+2/−2) and (−2/−3) may not lie in the gap at all, given the error of the correction for the cell's size.", "These further numbers aren't settled. Another state at a charge of −1 isn't counted, since the whole cell rearranged before the hybrid's own relaxation. If it is counted, then by DD-RSH-CAM's own states, at +5, +4, +3, +2, +1, 0, −1, −2 and −3, (+2/−1) lies 0.72 eV above the valence-band top. The energy of so spread an electron depends on the cell. At its one k-point, the perfect crystal's lowest empty level lies 0.38 eV above the conduction-band bottom, and the electron gains up to 0.16 eV by exchange with itself.", "No functional gave this defect settled charges or levels, so there are none to compare.", "Across a series of dopants between the atoms in this crystal, r²SCAN+rVV10 and HSE06 mostly agree on the trend of the levels that both give as values. Among 18 dopants, 64 pairs of those levels have the same charges and lie at least 5% of the gap apart in some functional, and both put 55 of these pairs in the same order. That leaves out any level that one of them doesn't settle, on which they may agree less. On whether a dopant can turn positive, negative, both or neither anywhere in the gap, they agree for 22 of the 23 whose stable charges both give. DD-RSH-CAM has too few of those levels to be compared.", "The remaining notes are on the crystal's structure and ground state.", "At its size, the gap in r²SCAN+rVV10 is typically 20 to 40% too narrow, by our tests, and can be under half the real one."]}, "run_times": {"this_property": ["Our DFT code, r²SCAN DFPT permittivity and Born charges with their ground state (6 atoms, 243 k-points, further k-points of its own for the field's response): 32 s on 4 vCPUs (Intel Xeon).", "Our DFT code, RPA@r²SCAN dielectric matrix at one q-point with its ground state (6 atoms, 9 k-points, 973 empty bands, 150 eV screening cutoff): 5 s on 16 vCPUs (AMD EPYC).", "Our DFT code, DD-RSH-CAM single point (6 atoms, 243 k-points): 16 s on 16 vCPUs (AMD EPYC).", "Our DFT code, DD-RSH-CAM's screened stand-in single point with band energies (6 atoms, 243 k-points, bands at 4 k-points): 43 s on 16 vCPUs (AMD EPYC).", "Our DFT code, r²SCAN single point, 2 runs (6 atoms): 4 s (98 k-points) and 9 s (432 k-points) on 4 vCPUs (Intel Xeon).", "Our DFT code, r²SCAN single point with band energies, 4 runs (6 atoms): from 7 s (98 k-points, bands at 8 k-points) to 11 s (98 k-points, bands at 79 k-points) on 4 vCPUs (Intel Xeon), summing to 34 s.", "Our DFT code, HSE06 single point with band energies (6 atoms, 243 k-points, bands at 4 k-points): 47 s on 16 vCPUs (Intel Xeon).", "Our DFT code, r²SCAN DFPT Γ-point phonons, permittivity and Born charges with their ground state (6 atoms, 243 k-points, further k-points of its own for the field's response): 12 s on 16 vCPUs (Intel Xeon).", "pydefect, finite-size charge corrections, 58 runs: 2 to 4 s each on 4 vCPUs, summing to 2.5 min.", "Its runs, timed or not, include those on the perfect crystal, and the semilocal search for the defect's structures."]}}